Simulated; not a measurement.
{"formula": "Ti2In0.5Ga0.5N", "space_group": "P6_3/mmc", "property": "random alloy", "of": {"alloy": "Ti2In1-xGaxN", "x": 0.5}, "method": {"name": "r²SCAN on a special quasirandom cell of 64 atoms, at 0 K and without the entropy of mixing", "program": "The DFT code, and icet 4.0 for the arrangement", "known_error": "We have no test on such alloys, and in our tests on six alloys of two metals, the mixing energy missed the measured or fitted one by 17 meV per atom on average, and by 48 in Cu–Au."}, "notes": ["Neither end member was found to have moments, and the cell was calculated without spin.", "The distances are means over each shared site's 12 nearest atoms.", "Our list of phases has no other structure of this formula, so none was compared."], "values": {"mixing_energy_meV_per_atom": 10.7, "interaction_parameter_eV_per_shared_site": 0.171, "formation_energy_eV_per_atom": -1.257, "density_g_per_cm3": 6.17, "volume_Å3_per_atom": 13.6, "volume_above_vegards_law_percent": 0.1, "mean_nearest_neighbour_distances_Å": {"Ti–In": 2.89, "Ti–Ga": 2.86, "In–In": 3.07, "In–Ga": 3.03, "Ga–Ga": 2.99}}, "structure": {"cell": {"a": 3.028, "c": 13.699}, "sites": [["Ti", "4f", "1/3", "2/3", 0.5831], [{"In": 0.5, "Ga": 0.5}, "2c", "1/3", "2/3", 0.25], ["N", "2a", 0, 0, 0]], "relaxed_in": "r²SCAN", "starting_structure": "one between the relaxed Ti2InN and Ti2GaN, both begun in the structure of Ti2InN, which is a calculated one from the Materials Project"}, "ground_state": {"method": "r²SCAN", "program": "dft", "energy_above_hull_meV_per_atom": 11}, "notes_on_the_results": {"notes": ["The mixing energy takes the end members on the cell's own k-points, and would be 10.7 meV per atom with them on their usual meshes. In our tests on small cells of metals, the k-points left errors of up to 4 meV per atom in the mixing energy.", "The structure is the supercell's average, in Ti2InN's symmetry, and the atoms lie up to 0.07 Å from its sites. A learned potential took the relaxation's first steps, and DFT finished it.", "The formation energy is relative to ω-Ti (lower in r²SCAN than its usual form), α-Ga, tetragonal In and N₂ molecules."]}, "run_times": {"this_property": ["r²SCAN single point, 16 runs (8 atoms): from 3 s (432 k-points, light settings) to 1.8 min (960 k-points) on 4 vCPUs, summing to 8.6 min.", "r²SCAN single point, 3 runs: from 10 s (16 atoms, 216 k-points, spin-polarised, light settings) to 6.7 min (64 atoms, 120 k-points) on 16 vCPUs (AMD EPYC), summing to 7.0 min.", "r²SCAN relaxation, 2 runs (8 atoms, 432 k-points): 14 s (5 steps) and 33 s (6 steps) on 4 vCPUs (AMD EPYC).", "r²SCAN relaxation (64 atoms, 60 k-points, 5 steps): 19 min on 16 vCPUs (AMD EPYC).", "r²SCAN single point with band energies, 2 runs (8 atoms, 507 k-points): 9 s (bands at 164 k-points) and 9 s (bands at 174 k-points) on 4 vCPUs (AMD EPYC).", "The learned potential PET-MAD, first guess at the structure, which DFT may not use (8 atoms): 14 s on 4 vCPUs (AMD EPYC).", "The learned potential PET-MAD, relaxations of the shaken end members, with the choice of their supercell, 2 runs: 35 s (64 atoms) and 64 s (120 atoms) on 4 vCPUs (AMD EPYC).", "HSE06 single point with band energies, 2 runs (8 atoms, 162 k-points, bands at 7 k-points): 68 to 83 s each on 16 vCPUs (AMD EPYC).", "icet and the learned potential PET-MAD, search for a special quasirandom structure, and its relaxation to start DFT from (64 atoms): 21 s on 4 vCPUs (Intel Xeon).", "Together these used 8.3 vCPU-hours.", "Its runs, timed or not, include those on its pure end members."]}}